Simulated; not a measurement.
{"title": "Co-reactant's ligand exchange, on β-Si₃N₄(0001) with 6.0 NH₂ and 6.0 NH per nm²: first Ta(NtBu)(NEt₂)₃ binds at N–H and loses NEt₂ as HNEt₂; and in this step NH₃ replaces the grafted group's NEt₂ with NH₂, releasing HNEt₂", "sort": "co-reactant's ligand exchange", "process": "Steps of this sort occur in a co-reactant's half-cycle of atomic layer deposition. These molecules and this surface are one of many combinations that were calculated for comparison, and need not be a working process.", "equation": "N–Ta(NtBu)(NEt₂)₂* + NH₃ → N–Ta(NtBu)(NH₂)(NEt₂)* + HNEt₂", "notation": "A star marks what is bound to the surface. The atoms before a grafted atom count the surface's hydrogens that its ligands have taken, and it may be bonded to more. NtBu is tert-butylimido and NEt₂ is diethylamido.", "surface": "β-Si₃N₄(0001) with 6.0 NH₂ and 6.0 NH per nm², carrying the product of N–H* + Ta(NtBu)(NEt₂)₃ → N–Ta(NtBu)(NEt₂)₂* + HNEt₂. Its Ta atom is bonded to one NH of the face's own", "molecules": ["Ta(NtBu)(NEt₂)₃, (tert-butylimido)tris(diethylamido)tantalum (TBTDET)", "NH₃, ammonia", "HNEt₂, diethylamine"], "series": [{"series": "on several surfaces: first Ta(NtBu)(NEt₂)₃ binds at X–H and loses NEt₂ as HNEt₂; and in this step NH₃ replaces the grafted group's NEt₂ with NH₂, releasing HNEt₂", "what_changes": "the surface", "here": "β-Si₃N₄(0001) with 6.0 NH₂ and 6.0 NH per nm²"}, {"series": "on β-Si₃N₄(0001) with 6.0 NH₂ and 6.0 NH per nm²: first Ta(NtBu)(NEt₂)₃ binds at N–H and loses NEt₂ as HNEt₂; and in this step HY replaces the grafted group's NEt₂ with Y, releasing HNEt₂", "what_changes": "the molecule HY", "here": "NH₃"}, {"series": "on β-Si₃N₄(0001) with 6.0 NH₂ and 6.0 NH per nm²: first Ta(NtBu)(NEt₂)₃ binds at N–H and loses NEt₂ as HNEt₂; and in this step NH₃ replaces the grafted group's NEt₂ with NH₂, releasing HNEt₂, with or without a helper, whose own adsorption counts in energies from the gas", "what_changes": "the helping molecule", "here": "none"}], "method": {"slab": "The slab was cut from the bulk crystal, with five atomic planes. Its lowest layers are held at the bulk's places, and their cut bonds are capped with H. Its top was annealed with the learned potential PET-MAD-S 1.6, and r²SCAN+rVV10 then chose among several forms. The cell has r²SCAN+rVV10's own lattice constants. The crystal's own narrow channels run straight through the slab, to its held back. For this record DFT relaxed all but the 60 held atoms of the slab's 203 (TaSi₄₅C₁₂H₇₃N₇₂), in a periodic cell of 13.16 by 13.16 Å at 120° (1.50 nm²) that is 27.5 Å high.", "dft": "Plane-wave PAW DFT in our DFT code, with a cutoff of 510 eV (around which the plane waves fade out), the Γ point alone, Gaussian smearing of 0.01 eV and a dipole correction. Each gas is one molecule in a box, at the same cutoff. Structures were converged on r²SCAN+rVV10's own forces, to 0.03 eV/Å unless a doubt says otherwise, by our optimiser, in which a learned potential only chooses the next point. Each energy is then a single point with a search for lower electronic states, magnetic ones included. The values in HSE06-D3(BJ), rev-vdW-DF2, RPBE and ωB97M-V are such single points on r²SCAN+rVV10's structures, and not those methods' own minima or saddles. RPBE has no dispersion term, so can put a state that dispersion binds, as it does a large adsorbed molecule, far too high.", "search": "Paths were searched with the potential PET-MAD (PET-MAD-S 1.6, learned from r²SCAN without spin), with D3(BJ) added. From 6 choices of reacting atoms it relaxed 257 poses with the bonds half made, tried to climb from 37 of them to saddles, and drove the bonds from 20 other starts, and found 43 paths, repeats included. The choices were of these sorts: at the grafted Ta, with the molecule's hydrogen going straight to the NEt₂; at the grafted Ta, with the molecule's proton passed on by an NH bonded to one Si and one Ta; at the grafted Ta, with the molecule's proton passed on by an NH₂ bonded to one Si; at the grafted Ta, with the molecule's proton passed on by an NH bonded to two Si. A second learned potential made 148 further searches for saddles and relaxed 200 poses of the adsorbed gas. 7 of the lowest paths were then tried in DFT. The record gives one that runs downhill from the gas if there is one, and otherwise the lowest, preferring those without side reactions. Each saddle has a negative curvature in DFT, and was followed down on both sides. A lower path, or another reaction altogether, may exist. Any barrier between the gas and the path's start wasn't searched for in DFT.", "zero_point_terms": "They are harmonic, from the vibrations of 16 atoms at and around the reacting bonds, with all the others held. Each is for r²SCAN+rVV10's own states, and needn't suit a method whose value is between others. None is given for a value whose free molecule isn't wholly among those atoms.", "warnings": "The optimiser's points go through the program's interface for dynamics, which can warn of a trajectory's energy whenever the search jumps to an unrelated structure. A real change of electronic state at a given structure shows against its single point, and is then listed as a doubt."}, "known_errors": ["This sort of step missed our check against measurements. Against 4 measured apparent activation energies, of silanes with silica's OH and of water with Al–CH₃, with zero-point terms added, r²SCAN+rVV10 was off by 0.27 eV on average (31% of their mean size), and too low in 2. On the same structures the error was 0.26 eV (30%) in HSE06-D3(BJ), 0.28 eV (33%) in rev-vdW-DF2, 0.48 eV (56%) in RPBE. Of 5 differences over 0.3 eV between those cases, r²SCAN+rVV10 had the right sign in 3, and was off by 0.45 eV (55%) on average. One reference was measured in supercritical CO₂, and one is our slope through two measured rates. No barrier of a metal precursor, or on a nitride, was checked. As a rough test of energies, one molecule's ligand exchanges in r²SCAN+rVV10 released this share of a whole cycle's measured heat, which includes the film's condensation: 72% for Al₂O₃.", "In 97 random steps of this kind, searched with one potential, a second search with twice the tries found a path more than 0.1 eV lower, or one with no barrier, in 16, where barriers averaged 0.9 eV. Three slower ones hadn't ended, and neither search can find a mechanism that wasn't among its routes.", "On our structures, mostly of non-metals, VASP's single points repeated 133 of r²SCAN+rVV10's barriers to 0.008 eV on average (1% of their mean size), and 159 reaction energies to 0.012 eV (1%). A finer k-mesh moved such values by under 0.01 eV on average (under 1%), and by 0.17 eV at most.", "Energies are electronic ones, extrapolated to no smearing, with no zero-point, thermal or entropy terms and no spin–orbit coupling. They hold for this slab and coverage, and the slab's size wasn't varied for this case."], "reacting_bonds": {"site_and_mechanism": "at the grafted Ta, with the molecule's hydrogen going straight to the NEt₂", "bonds_to_form": ["H205–N176", "Ta159–N204"], "bonds_to_break": ["N204–H205"], "bonds_free_to_break_or_stay": ["Ta159–N176"]}, "outcome": "One saddle was found on the path.", "values": [{"quantity": "barrier", "definition": "The energy of the saddle less that of the adsorbed complex. The path itself starts 0.14 eV above the latter, and no barrier between those two was calculated.", "eV": {"r²SCAN+rVV10": 1.04, "HSE06-D3(BJ)": 1.07, "rev-vdW-DF2": 1.01, "RPBE": 1.04, "ωB97M-V": 1.12}, "agreement": "The slab's 4 methods with dispersion span 0.11 eV, or 11% of r²SCAN+rVV10's value.", "zero_point_term_to_add_eV": {"r²SCAN+rVV10": -0.17}}, {"quantity": "saddle's energy from the gas", "definition": "The energy of the saddle less that of the reactants apart. It's negative where the saddle lies below the gas's level.", "eV": {"r²SCAN+rVV10": 0.46, "HSE06-D3(BJ)": 0.55, "rev-vdW-DF2": 0.52, "RPBE": 1.11, "ωB97M-V": 0.58}, "agreement": "The slab's 4 methods with dispersion agree on the sign, and span 0.12 eV, or 26% of r²SCAN+rVV10's value. RPBE, without dispersion, has the same sign as r²SCAN+rVV10.", "zero_point_term_to_add_eV": {"r²SCAN+rVV10": -0.04}}, {"quantity": "reverse barrier", "definition": "The energy of the saddle less that of the path's end.", "eV": {"r²SCAN+rVV10": 0.38, "HSE06-D3(BJ)": 0.36, "rev-vdW-DF2": 0.34, "RPBE": 0.3, "ωB97M-V": 0.52}, "agreement": "The slab's 4 methods with dispersion span 0.18 eV, or 47% of r²SCAN+rVV10's value.", "zero_point_term_to_add_eV": {"r²SCAN+rVV10": -0.16}}, {"quantity": "largest rise", "definition": "Each method's own largest rise from one state to a later one, between the reactants and the products, among the states that it calculated. In r²SCAN+rVV10 it's from the adsorbed complex to the saddle.", "eV": {"r²SCAN+rVV10": 1.04, "HSE06-D3(BJ)": 1.07, "rev-vdW-DF2": 1.01, "RPBE": 1.11, "ωB97M-V": 1.12}, "agreement": "The slab's 4 methods with dispersion span 0.11 eV, or 11% of r²SCAN+rVV10's value.", "zero_point_term_to_add_eV": {"r²SCAN+rVV10": -0.17}}, {"quantity": "adsorption energy", "definition": "The energy of the adsorbed complex less that of the reactants apart. It's negative where the gas binds, before it reacts. Only places near the reacting sites were searched.", "eV": {"r²SCAN+rVV10": -0.58, "HSE06-D3(BJ)": -0.51, "rev-vdW-DF2": -0.49, "RPBE": 0.07, "ωB97M-V": -0.54}, "agreement": "The slab's 4 methods with dispersion agree on the sign, and span 0.09 eV, or 16% of r²SCAN+rVV10's value. RPBE, without dispersion, has the opposite sign to r²SCAN+rVV10.", "zero_point_term_to_add_eV": {"r²SCAN+rVV10": 0.13}}, {"quantity": "reaction energy", "definition": "The energy of the products apart less that of the reactants apart. It's negative where the step releases energy. The surface after was relaxed from this path's end, and may not be in its lowest form.", "eV": {"r²SCAN+rVV10": 0.19, "HSE06-D3(BJ)": 0.18, "rev-vdW-DF2": 0.15, "RPBE": -0.6, "ωB97M-V": 0.22}, "agreement": "The slab's 4 methods with dispersion agree on the sign, and span 0.07 eV, or 37% of r²SCAN+rVV10's value. RPBE, without dispersion, has the opposite sign to r²SCAN+rVV10."}, {"quantity": "reaction energy to the lowest product found", "definition": "The same equation's energy, to the lowest product of a separate search over sites and conformers, which a learned potential proposed and DFT relaxed. No path to that product was calculated. This case's series take this value. Its route or site, before it relaxed: at the grafted Ta, with the molecule's hydrogen going straight to the NEt₂. In it Ta159 is bonded to N164, N191, N204, N134 and C192; N204 is bonded to H206, H207 and Ta159. It's the lower of the two in r²SCAN+rVV10, but in RPBE the product of the plain reaction energy lies lower.", "eV": {"r²SCAN+rVV10": 0.14, "HSE06-D3(BJ)": 0.13, "rev-vdW-DF2": 0.11, "RPBE": -0.57, "ωB97M-V": 0.16}, "agreement": "The slab's 4 methods with dispersion agree on the sign, and span 0.05 eV, or 36% of r²SCAN+rVV10's value. RPBE, without dispersion, has the opposite sign to r²SCAN+rVV10."}, {"quantity": "reaction energy before anything leaves", "definition": "The energy of the path's end less that of the reactants apart.", "eV": {"r²SCAN+rVV10": 0.08, "HSE06-D3(BJ)": 0.19, "rev-vdW-DF2": 0.18, "RPBE": 0.81, "ωB97M-V": 0.06}, "agreement": "The slab's 4 methods with dispersion agree on the sign, and span 0.13 eV. RPBE, without dispersion, has the same sign as r²SCAN+rVV10.", "zero_point_term_to_add_eV": {"r²SCAN+rVV10": 0.12}}, {"quantity": "desorption energy of what leaves", "definition": "The energy of the products apart less that of the path's end. It includes the surface's relaxation afterwards, and no barrier to it was searched for.", "eV": {"r²SCAN+rVV10": 0.11, "HSE06-D3(BJ)": -0.01, "rev-vdW-DF2": -0.03, "RPBE": -1.42, "ωB97M-V": 0.16}, "agreement": "The slab's 4 methods with dispersion lie on both sides of zero, and span 0.19 eV, or 173% of r²SCAN+rVV10's value. RPBE, without dispersion, has the opposite sign to r²SCAN+rVV10."}], "rate_constants": {"about": "log₁₀ of rates in s⁻¹ over one saddle at one site, by harmonic transition-state theory. Each takes its method's energies, and r²SCAN+rVV10's quantum vibrations of the atoms that the zero-point terms cover, with those under 50 cm⁻¹ raised to that. The spread is that of the methods with dispersion. It isn't the whole error, since tunnelling, other paths, anharmonic motion and the other atoms' entropy are left out. None is given where a barrier is too low for the theory, or from a molecule that the method binds by under 3kT. They haven't been checked against measurements, and aren't rates of growth or etching.", "tables": [{"of": "From the gas over the saddle. It's for a free site and an ideal gas at 1 Torr, and holds while adsorbed molecules mostly desorb again. None is given where they would mostly fill the site.", "rates": [{"celsius": 100, "log10_per_second": {"r²SCAN+rVV10": -3.5, "HSE06-D3(BJ)": -4.7, "rev-vdW-DF2": -4.2, "RPBE": -12.2, "ωB97M-V": -5.1}, "spread_in_decades": 1.6}, {"celsius": 200, "log10_per_second": {"r²SCAN+rVV10": -2.3, "HSE06-D3(BJ)": -3.2, "rev-vdW-DF2": -2.9, "RPBE": -9.2, "ωB97M-V": -3.5}, "spread_in_decades": 1.2}, {"celsius": 300, "log10_per_second": {"r²SCAN+rVV10": -1.5, "HSE06-D3(BJ)": -2.3, "rev-vdW-DF2": -2.0, "RPBE": -7.2, "ωB97M-V": -2.5}, "spread_in_decades": 1.0}, {"celsius": 400, "log10_per_second": {"r²SCAN+rVV10": -0.9, "HSE06-D3(BJ)": -1.6, "rev-vdW-DF2": -1.3, "RPBE": -5.8, "ωB97M-V": -1.8}, "spread_in_decades": 0.9}]}, {"of": "From the adsorbed complex over the saddle. The molecule can desorb instead, so this doesn't rank gases by how readily they react.", "rates": [{"celsius": 100, "log10_per_second": {"r²SCAN+rVV10": 1.1, "HSE06-D3(BJ)": 0.8, "rev-vdW-DF2": 1.5, "RPBE": null, "ωB97M-V": 0.1}, "spread_in_decades": 1.4}, {"celsius": 200, "log10_per_second": {"r²SCAN+rVV10": 3.7, "HSE06-D3(BJ)": 3.4, "rev-vdW-DF2": 4.0, "RPBE": null, "ωB97M-V": 2.9}, "spread_in_decades": 1.1}, {"celsius": 300, "log10_per_second": {"r²SCAN+rVV10": 5.4, "HSE06-D3(BJ)": 5.1, "rev-vdW-DF2": 5.6, "RPBE": null, "ωB97M-V": 4.7}, "spread_in_decades": 0.9}, {"celsius": 400, "log10_per_second": {"r²SCAN+rVV10": 6.5, "HSE06-D3(BJ)": 6.4, "rev-vdW-DF2": 6.8, "RPBE": null, "ωB97M-V": 6.0}, "spread_in_decades": 0.8}]}]}, "states": {"about": "All of these are r²SCAN+rVV10's, unless a key names another method. An atom's number is its place in the cell, and a bonded neighbour is any atom within about 1.3 times the sum of the covalent radii, which at a saddle can be a mere contact. Energies count from the surface before the step, with any arriving gas far away. An imaginary wavenumber is from DFT's curvature along a direction that the optimiser's model gave, so its size is a lower limit. Stiff vibrations are the harmonic ones above 1300 cm⁻¹, of the atoms around the reacting bonds alone. A slab's gap and edges are those of the whole thin slab at its k-points, surface states and underside included, so they aren't the material's own. Where a molecule has no bound empty level, its LUMO is a state of its box. The dipole is the whole cell's, and is positive where its positive end is on top.", "in_order": [{"state": "the surface before the step", "is": "a minimum", "lengths_Å": {"Ta159–N176": 1.99}, "bonded_neighbours_Å": {"Ta159": "N164 1.80, N191 1.99, N176 1.99, N134 2.02", "N176": "C175 1.46, C177 1.46, Ta159 1.99"}, "bader_charges_e": {"Ta159": 2.53, "N176": -1.24}, "gap_eV": {"r²SCAN+rVV10": 3.61, "HSE06-D3(BJ)": 4.1}, "band_edges_from_the_vacuum_eV": {"r²SCAN+rVV10": {"highest_filled": -4.28, "lowest_empty": -0.66}, "HSE06-D3(BJ)": {"highest_filled": -4.88, "lowest_empty": -0.78}}, "dipole_e_Å": 0.74}, {"state": "the arriving gas", "is": "a molecule of NH₃", "lengths_Å": {"N204–H205": 1.01}, "stiff_vibrations_per_cm": [1669, 1671, 3472, 3592, 3593], "bonded_neighbours_Å": {"N204": "H206 1.01, H205 1.01, H207 1.01", "H205": "N204 1.01"}, "bader_charges_e": {"N204": -1.05, "H205": 0.35}, "homo_lumo_gap_eV": {"r²SCAN+rVV10": 6.23, "HSE06-D3(BJ)": 6.76}}, {"state": "the adsorbed complex", "is": "a minimum off the path, the lowest that was found with the gas whole, which may lie at another site", "energy_eV": -0.58, "lengths_Å": {"N204–H205": 1.02, "N204–Ta159": 2.42, "H205–Ta159": 2.85}, "bonded_neighbours_Å": {"Ta159": "N164 1.81, N176 2.03, N191 2.03, N134 2.05, N204 2.42", "N204": "H205 1.02, H207 1.02, H206 1.02, Ta159 2.42", "H205": "N204 1.02"}, "bader_charges_e": {"Ta159": 2.59, "N204": -1.16, "H205": 0.36, "sum over the atoms from the gas": 0.03}, "gap_eV": {"r²SCAN+rVV10": 3.49, "HSE06-D3(BJ)": 4.01}, "dipole_e_Å": 0.56}, {"state": "the path's start", "is": "a minimum", "energy_eV": -0.44, "lengths_Å": {"H205–N176": 2.95, "Ta159–N204": 2.43, "N204–H205": 1.01, "Ta159–N176": 2.03}}, {"state": "the saddle", "is": "a saddle", "energy_eV": 0.46, "lengths_Å": {"H205–N176": 1.25, "Ta159–N204": 2.28, "N204–H205": 1.35, "Ta159–N176": 2.25}, "angles_deg": {"N204–H205–N176": 141, "Ta159–N176–H205": 77, "H205–N204–Ta159": 75, "N176–Ta159–N204": 65}, "imaginary_wavenumber_per_cm": 1149, "bonded_neighbours_Å": {"Ta159": "N164 1.80, N191 2.01, N134 2.02, N176 2.25, N204 2.28", "N176": "H205 1.25, C175 1.46, C177 1.47, Ta159 2.25", "N204": "H207 1.01, H206 1.01, H205 1.35, Ta159 2.28", "H205": "N176 1.25, N204 1.35"}, "bader_charges_e": {"Ta159": 2.58, "N176": -1.22, "N204": -1.3, "H205": 0.49}, "gap_eV": {"r²SCAN+rVV10": 3.58, "HSE06-D3(BJ)": 4.12}, "dipole_e_Å": 0.72}, {"state": "the path's end", "is": "a minimum", "energy_eV": 0.08, "lengths_Å": {"H205–N176": 1.02, "Ta159–N204": 2.09, "N204–H205": 2.07, "Ta159–N176": 2.42}, "bonded_neighbours_Å": {"Ta159": "N164 1.80, N134 2.02, N191 2.06, N204 2.09, N176 2.42", "N176": "H205 1.02, C175 1.47, C177 1.48, Ta159 2.42", "N204": "H207 1.01, H206 1.01, Ta159 2.09", "H205": "N176 1.02"}, "bader_charges_e": {"Ta159": 2.58, "N176": -1.11, "N204": -1.31, "H205": 0.4}, "gap_eV": {"r²SCAN+rVV10": 3.42, "HSE06-D3(BJ)": 3.9}, "dipole_e_Å": 0.93}, {"state": "the surface after the step", "is": "a minimum", "lengths_Å": {"Ta159–N204": 1.99}, "stiff_vibrations_per_cm": [1541, 3290, 3539, 3633], "bonded_neighbours_Å": {"Ta159": "N164 1.79, N191 1.97, N204 1.99, N134 2.00", "N204": "H207 1.01, H206 1.01, Ta159 1.99"}, "bader_charges_e": {"Ta159": 2.56, "N204": -1.32}, "gap_eV": {"r²SCAN+rVV10": 3.48, "HSE06-D3(BJ)": 4.0}, "band_edges_from_the_vacuum_eV": {"r²SCAN+rVV10": {"highest_filled": -4.32, "lowest_empty": -0.84}, "HSE06-D3(BJ)": {"highest_filled": -4.92, "lowest_empty": -0.93}}, "dipole_e_Å": 0.7}, {"state": "the leaving gas", "is": "a molecule of C₄H₁₁N", "lengths_Å": {"H205–N176": 1.02}, "bonded_neighbours_Å": {"N176": "H205 1.02, C175 1.45, C177 1.46", "H205": "N176 1.02"}, "bader_charges_e": {"N176": -1.04, "H205": 0.33}, "homo_lumo_gap_eV": {"r²SCAN+rVV10": 5.14, "HSE06-D3(BJ)": 5.57}}]}, "structures": {"about": "Positions in Å of the reacting groups and the atoms that hold them, with the vacuum along +z. The slab is periodic in its plane, so two bonded atoms may be printed a cell apart. The minima and saddles are r²SCAN+rVV10's.", "the path's start": "N134 1.96 9.10 14.55; Ta159 2.02 9.65 16.51; N164 2.24 11.41 16.96; C174 1.01 8.86 20.23; C175 1.63 7.99 19.13; N176 1.17 8.32 17.79; C177 0.15 7.42 17.28; C178 -1.21 7.46 17.98; H179 -0.07 8.75 20.26; H180 1.24 9.91 20.05; H181 1.41 8.59 21.21; H182 1.43 6.93 19.34; H183 2.72 8.12 19.17; H184 0.52 6.38 17.32; H185 0.00 7.63 16.21; H186 -1.13 7.14 19.02; H187 -1.91 6.79 17.48; H188 -1.63 8.47 17.98; N191 3.87 9.00 16.93; N204 -0.30 10.32 16.31; H205 -0.50 10.68 17.23; H206 -1.07 9.70 16.06; H207 -0.35 11.11 15.66", "the saddle": "N134 1.97 9.11 14.55; Ta159 2.05 9.65 16.49; N164 2.33 11.37 16.93; C174 1.32 9.37 20.10; C175 1.49 8.07 19.34; N176 1.07 8.24 17.95; C177 0.74 6.97 17.27; C178 -0.61 6.40 17.70; H179 0.27 9.66 20.15; H180 1.86 10.17 19.61; H181 1.70 9.27 21.12; H182 0.90 7.28 19.82; H183 2.54 7.75 19.37; H184 1.54 6.24 17.43; H185 0.70 7.16 16.19; H186 -0.63 6.16 18.77; H187 -0.84 5.48 17.15; H188 -1.41 7.12 17.50; N191 3.84 8.86 16.96; N204 -0.20 9.95 16.75; H205 0.14 9.01 17.65; H206 -0.88 9.74 16.03; H207 -0.44 10.85 17.13", "the path's end": "N134 2.01 9.09 14.54; Ta159 1.91 9.60 16.49; N164 2.09 11.37 16.78; C174 2.00 8.54 20.16; C175 2.03 7.42 19.15; N176 1.25 7.79 17.96; C177 0.78 6.63 17.18; C178 -0.47 5.97 17.76; H179 0.98 8.72 20.53; H180 2.36 9.46 19.71; H181 2.63 8.31 21.02; H182 1.63 6.50 19.58; H183 3.06 7.23 18.83; H184 1.60 5.91 17.12; H185 0.57 6.95 16.15; H186 -0.30 5.63 18.78; H187 -0.77 5.11 17.16; H188 -1.30 6.68 17.77; N191 3.78 8.97 17.04; N204 -0.16 9.66 16.81; H205 0.42 8.30 18.27; H206 -0.82 8.89 16.76; H207 -0.67 10.49 16.54"}, "run_times": ["search for the lowest product with the learned potential PET-MAD and D3(BJ), 2 runs (207 to 219 atoms): 1,121 to 1,591 s each on 16 vCPUs (AMD EPYC).", "first guesses at the step's saddles with the learned potential PET-MAD and D3(BJ), 2 runs (207 to 219 atoms): 892 to 1,309 s each on 16 vCPUs (AMD EPYC).", "relaxations with a learned potential, and not DFT, 3 runs (191 to 207 atoms): 38 to 59 s each on one shared H100.", "checks of the proposed structures with the learned potential PET-MAD and D3(BJ), 3 runs (207 to 219 atoms): 133 to 2,511 s each on 8 vCPUs (AMD EPYC).", "r²SCAN+rVV10 relaxation in our DFT code, with the learned potential PET-MAD choosing the steps, 15 runs (159 to 207 atoms): 34 to 653 s each on 16 vCPUs (AMD EPYC, AMD EPYC 9755, Intel Xeon, Intel Xeon 6975P-C).", "r²SCAN+rVV10 single point in our DFT code, with a search for lower electronic states, 18 runs (159 to 207 atoms): 48 to 458 s each on 16 vCPUs (AMD EPYC, Intel Xeon).", "r²SCAN+rVV10 relaxation of a molecule in our DFT code, with the learned potential PET-MAD choosing the steps (60 atoms): 490 s on 16 vCPUs (AMD EPYC).", "r²SCAN+rVV10 single point of a molecule in our DFT code, with a search for lower electronic states (60 atoms): 112 s on 16 vCPUs (AMD EPYC).", "search for the step's paths with the learned potential PET-MAD and D3(BJ) (207 atoms): 16,317 s on 16 vCPUs (AMD EPYC).", "searches for saddles and their ends with a learned potential, and not DFT, 3 runs (207 atoms): 23 to 590 s each on one shared H100.", "turning groups about their bonds, with no energies: 4 s on 4 vCPUs (AMD EPYC).", "r²SCAN+rVV10 relaxation of a molecule in our DFT code, with the learned potential PET-MAD choosing the steps, 3 runs (4 to 16 atoms): 14 to 78 s each on 8 vCPUs (AMD EPYC, Intel Xeon).", "r²SCAN+rVV10 single point of a molecule in our DFT code, with a search for lower electronic states, 3 runs (4 to 16 atoms): 14 to 46 s each on 8 vCPUs (AMD EPYC, Intel Xeon).", "r²SCAN+rVV10 search for saddles and their ends in our DFT code, with the learned potential PET-MAD choosing the steps (207 atoms): 2,485 s on 16 vCPUs (AMD EPYC).", "rev-vdW-DF2 single point in our DFT code, with a search for lower electronic states, 2 runs (191 to 203 atoms): 48 to 78 s each on 16 vCPUs (AMD EPYC, Intel Xeon 6975P-C).", "RPBE single point in our DFT code, with a search for lower electronic states, 2 runs (191 to 203 atoms): 33 to 40 s each on 16 vCPUs (AMD EPYC).", "HSE06-D3(BJ) single point in our DFT code, with a search for lower electronic states, 2 runs (191 to 203 atoms): 16 s each on one H100.", "ωB97M-V single point in our DFT code, with a search for lower electronic states, 2 runs (191 to 203 atoms): 28 to 31 s each on one H100.", "rev-vdW-DF2 single point of a molecule in our DFT code, with a search for lower electronic states, 2 runs (4 to 16 atoms): 11 to 59 s each on 8 vCPUs (AMD EPYC, Intel Xeon).", "RPBE single point of a molecule in our DFT code, with a search for lower electronic states, 2 runs (4 to 16 atoms): 7 to 11 s each on 8 vCPUs (AMD EPYC).", "HSE06-D3(BJ) single point of a molecule in our DFT code, with a search for lower electronic states, 2 runs (4 to 16 atoms): 15 to 24 s each on 8 vCPUs (AMD EPYC).", "ωB97M-V single point of a molecule in our DFT code, with a search for lower electronic states, 2 runs (4 to 16 atoms): 38 to 186 s each on 8 vCPUs (AMD EPYC, Intel Xeon).", "rev-vdW-DF2 single points on 4 structures in our DFT code, with a search for lower electronic states (207 atoms): 236 s on 16 vCPUs (AMD EPYC).", "RPBE single points on 4 structures in our DFT code, with a search for lower electronic states (207 atoms): 312 s on 16 vCPUs (AMD EPYC).", "HSE06-D3(BJ) single points on 4 structures in our DFT code, with a search for lower electronic states (207 atoms): 64 s on one H100.", "ωB97M-V single points on 4 structures in our DFT code, with a search for lower electronic states (207 atoms): 119 s on one H100.", "r²SCAN+rVV10 force constants by finite differences in our DFT code, 5 runs (191 to 207 atoms): 401 to 1,387 s each on 16 vCPUs (AMD EPYC, Intel Xeon, Intel Xeon 6975P-C).", "r²SCAN+rVV10 force constants by finite differences in our DFT code, 2 runs (4 to 16 atoms): 47 to 593 s each on 8 vCPUs (AMD EPYC, Intel Xeon)."]}